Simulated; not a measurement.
{"formula": "Pa2Pu3ZrN6", "space_group": "C2/m", "property": "band gap", "method": {"name": "HSE06, without phonons or spin–orbit coupling", "program": "dft", "known_error": "In our tests HSE06 left no gap in two magnets that are measured to have one of about 1 eV or more."}, "notes": ["The calculation keeps the crystal's symmetry, so it could miss a gap that needs orbitals or charges to order, or atoms to pair.", "The remaining notes are on the crystal's structure and ground state.", "Few compounds of Pa have been made, so a missing competing phase is likelier than usual.", "A partly filled 5f shell has several states in r²SCAN, and a calculation can end in one that is up to 0.1 eV per atom above the lowest, with another gap and another ranking of the magnetic orders. In our tests, r²SCAN's volumes for metals with moments on plutonium ran from 6% too small to 10% too large.", "The ground state's moments on plutonium are the spins alone, without the orbital moments that spin–orbit coupling brings. The real moments on plutonium, and their order, may be quite different, and in many such metals they vanish.", "DFT can miss strong correlation in the 5f bands of protactinium and plutonium, so the real states at the Fermi level may be quite different.", "r²SCAN can give a metal moments that are too large, or that the real one lacks, and can choose the wrong order."], "caution": "Some of these results are doubtful; see the notes after them.", "structure": {"cell": {"a": 5.973, "b": 10.343, "c": 6.066, "beta": 109.11}, "sites": [["Pa", "4g", 0, 0.1666, 0], ["Pu", "2c", 0, 0, 0.5], ["Pu", "4h", 0, 0.335, 0.5], ["Zr", "2b", 0, 0.5, 0], ["N", "4i", 0.247, 0, 0.2225], ["N", "8j", 0.2368, 0.3362, 0.2199]], "relaxed_in": "r²SCAN", "starting_structure": "a calculated one from the Alexandria database"}, "values": {"band_gap_eV": 0.0}, "ground_state": {"method": "r²SCAN", "program": "dft", "energy_above_hull_meV_per_atom": 2, "band_gap_eV": 0.0, "band_gap_with_spin_orbit_eV": 0.0, "magnetic_order": "ferromagnetic", "kind_of_order_is_decided_in_this_method": false}, "notes_on_the_results": {"notes": ["Neither spin has a gap at the Fermi level in HSE06.", "HSE06's state is the lower of two that were found with the d or f orbitals filled differently, by 16 meV per atom.", "The remaining notes are on the crystal's structure and ground state.", "The magnetic order is undecided, since the lowest states are too close to rank with confidence.", "Spin–orbit coupling takes the ground state's density of states at the Fermi level from 0.32 to 0.44 per eV per atom."]}, "run_times": {"this_property": ["HSE06 single point with band energies, 2 runs (12 atoms, 84 k-points, bands at 13 k-points, spin-polarised): 17 to 21 min each on 16 vCPUs (Intel Xeon).", "PBEsol+U single point, 3 runs (12 atoms, 20 k-points, spin-polarised): 27 s to 3.5 min each on 4 vCPUs (Intel Xeon), summing to 6.7 min.", "PBEsol+U search for the lowest filling of the orbitals (12 atoms, 20 k-points, spin-polarised, light settings): 15 min on 4 vCPUs (Intel Xeon).", "HSE06 single point with band energies, with its SCF unconverged, 4 runs (12 atoms, 84 k-points, bands at 13 k-points, spin-polarised): 4.5 to 6.0 min each on 16 vCPUs (Intel Xeon), summing to 21 min.", "Together these used 17 vCPU-hours."]}}